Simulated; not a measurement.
{"subject": "Segregation of Zr in place of Hf, at charge 0, to the (011) twin boundary of HfO2 (monoclinic)", "series": ["Guests in place of Hf at the (011) twin boundary of HfO2 (monoclinic), in which the guest or its charge changes", "Zr in place of Hf, at charge 0, at the grain boundaries of HfO2 (monoclinic), in which the boundary changes"], "method": "Plane-wave PAW r²SCAN, at a cutoff of 540 eV, with no spin–orbit coupling, zero-point energy or entropy. The periodic cell has 324 sites and one guest for every 1.13 nm² of the boundary, 9.5 Å from its images. Its size is fixed, and its second boundary is 17.1 Å away. The learned potential PET-MAD proposed forms at the boundary from 51 starts. r²SCAN relaxed 11 of those forms, mostly the likeliest to be lowest, and then 3 distortions of its lowest. The perfect crystal, in a cell of 240 sites, was searched likewise. Throughout, the perfect crystal included, the guest replaces one Hf atom. It may prefer another sort of site, which isn't compared here. A guest beside a vacancy wasn't tried, and a large one may lie lower there. Relaxations ran to 0.015 eV/Å, looser than the program's default, on 2 k-points with a Gaussian smearing of 0.01 eV. Each energy is a single point, with a search for lower electronic states, extrapolated to no smearing. The other cells' meshes are about as dense. The other methods are such single points on r²SCAN's lowest structures, scaled to their own volume of HfO2: HSE06 (510 eV, lengths × 1), DD-PBE0 (510 eV, lengths × 1.001) and PBEsol (510 eV, lengths × 0.9974). DD-PBE0 is the dielectric-dependent hybrid, with 22.0% of exact exchange, from r²SCAN's ε∞ of the crystal. The hybrids' search is the program's lighter one, without its test of stability. Levels are one-electron energies, averaged over the k-points and counted from the perfect crystal's valence edge in the same method. Up to four near the gap are listed, if they lie in it or have a fifth of their weight near the guest. Neighbours are an element's atoms up to 1.25 times as far as its nearest. A segregation energy is a form's energy less that of the guest's lowest form in the perfect crystal, so a negative one means that the boundary binds it. Whether the guest would dissolve or precipitate isn't tested.", "known_errors": "In our tests on 5 cases in oxides, twice the area moved the lowest segregation energy by 0.07 eV on average (12% of the mean size, and at most 0.29 eV). Harder searches on other potentials found a form over 0.05 eV lower, in the bulk or at the boundary, in none of 12 random cases.", "lab_check": "Our segregation energies in oxides have no lab check, as we found no usable measurement.", "clean_boundary": {"method": "r²SCAN", "crystal": "monoclinic", "disorientation_deg": 89.54, "energy_J_m2": 0.725, "excess_volume_A": -0.14, "roomiest_hole_radius_A": 2.13, "roomiest_hole_radius_in_the_bulk_A": 2.03, "repeat_in_coincidence_cells": 1, "found_by": "A search of 1,266 trials on interatomic potentials, ranked by the learned PET-MAD, varied the grains' slide, the boundary's number of atoms and its repeat, at the crystal's composition. r²SCAN relaxed the lowest candidates, and this is the lowest of those that ended soundly, or the simplest that ties with it. Another form lies within 3% of its energy.", "electron's_potential_in_the_upper_grain_over_the_lower_eV": -0.46}, "gap_of_the_perfect_crystal_eV": {"r²SCAN": 4.59, "HSE06": 5.68, "DD-PBE0": 6.15, "PBEsol": 4.0}, "in_the_perfect_crystal": [{"form": "in place of Hf", "r²SCAN": {"site_without_the_guest": {"neighbours": "7 O at a mean 2.15 Å", "Voronoi_volume_A3": 9.2}, "guest_to_neighbours_A": {"O": [2.05, 2.06, 2.15, 2.15, 2.18, 2.25, 2.26]}, "guest_Voronoi_volume_A3": 9.4, "largest_move_of_the_host_A": 0.02, "guest_Bader_charge_e": 2.69, "levels": []}, "HSE06": {"levels": []}}], "at_the_boundary": [{"form": "in place of Hf, 2.3 Å from the plane", "such_places_per_nm2": 2.66, "r²SCAN": {"site_without_the_guest": {"neighbours": "8 O at a mean 2.23 Å", "Voronoi_volume_A3": 9.2}, "guest_to_neighbours_A": {"O": [2.04, 2.07, 2.21, 2.25, 2.25, 2.33, 2.34, 2.39]}, "guest_Voronoi_volume_A3": 9.4, "largest_move_of_the_host_A": 0.02, "guest_Bader_charge_e": 2.7, "levels": [{"eV": 4.3, "filling": 0.0, "share_on_the_guest": 0.0, "share_within_3.2_A": 0.01}, {"eV": 4.36, "filling": 0.0, "share_on_the_guest": 0.01, "share_within_3.2_A": 0.03}, {"eV": 4.39, "filling": 0.0, "share_on_the_guest": 0.01, "share_within_3.2_A": 0.02}, {"eV": 4.43, "filling": 0.0, "share_on_the_guest": 0.01, "share_within_3.2_A": 0.01}], "segregation_energy_eV": -0.09}, "HSE06": {"levels": [{"eV": 5.36, "filling": 0.0, "share_on_the_guest": 0.0, "share_within_3.2_A": 0.0}, {"eV": 5.44, "filling": 0.0, "share_on_the_guest": 0.01, "share_within_3.2_A": 0.02}, {"eV": 5.47, "filling": 0.0, "share_on_the_guest": 0.01, "share_within_3.2_A": 0.02}, {"eV": 5.5, "filling": 0.0, "share_on_the_guest": 0.0, "share_within_3.2_A": 0.01}]}}, {"form": "in place of Hf, 2.2 Å from the plane", "such_places_per_nm2": 2.66, "r²SCAN": {"site_without_the_guest": {"neighbours": "7 O at a mean 2.18 Å", "Voronoi_volume_A3": 9.2}, "guest_to_neighbours_A": {"O": [2.01, 2.17, 2.19, 2.23, 2.24, 2.25, 2.26]}, "guest_Voronoi_volume_A3": 9.4, "largest_move_of_the_host_A": 0.03, "guest_Bader_charge_e": 2.67, "levels": [{"eV": 4.29, "filling": 0.0, "share_on_the_guest": 0.01, "share_within_3.2_A": 0.02}, {"eV": 4.35, "filling": 0.0, "share_on_the_guest": 0.08, "share_within_3.2_A": 0.14}, {"eV": 4.38, "filling": 0.0, "share_on_the_guest": 0.02, "share_within_3.2_A": 0.04}, {"eV": 4.42, "filling": 0.0, "share_on_the_guest": 0.01, "share_within_3.2_A": 0.02}], "segregation_energy_eV": -0.08}}, {"form": "in place of Hf, 1.6 Å from the plane", "such_places_per_nm2": 2.66, "r²SCAN": {"site_without_the_guest": {"neighbours": "7 O at a mean 2.17 Å", "Voronoi_volume_A3": 9.5}, "guest_to_neighbours_A": {"O": [2.02, 2.16, 2.17, 2.2, 2.21, 2.22, 2.28]}, "guest_Voronoi_volume_A3": 9.6, "largest_move_of_the_host_A": 0.02, "guest_Bader_charge_e": 2.7, "levels": [{"eV": 4.23, "filling": 0.0, "share_on_the_guest": 0.33, "share_within_3.2_A": 0.49}, {"eV": 4.31, "filling": 0.0, "share_on_the_guest": 0.02, "share_within_3.2_A": 0.05}, {"eV": 4.39, "filling": 0.0, "share_on_the_guest": 0.01, "share_within_3.2_A": 0.02}, {"eV": 4.42, "filling": 0.0, "share_on_the_guest": 0.02, "share_within_3.2_A": 0.03}], "segregation_energy_eV": -0.07}}, {"form": "in place of Hf, 0.3 Å from the plane (the roomiest site)", "such_places_per_nm2": 2.66, "r²SCAN": {"site_without_the_guest": {"neighbours": "6 O at a mean 2.12 Å", "Voronoi_volume_A3": 9.7}, "guest_to_neighbours_A": {"O": [2.02, 2.04, 2.13, 2.14, 2.22, 2.27]}, "guest_Voronoi_volume_A3": 9.9, "largest_move_of_the_host_A": 0.03, "guest_Bader_charge_e": 2.66, "levels": [{"eV": 4.29, "filling": 0.0, "share_on_the_guest": 0.01, "share_within_3.2_A": 0.03}, {"eV": 4.33, "filling": 0.0, "share_on_the_guest": 0.23, "share_within_3.2_A": 0.35}, {"eV": 4.38, "filling": 0.0, "share_on_the_guest": 0.03, "share_within_3.2_A": 0.04}, {"eV": 4.41, "filling": 0.0, "share_on_the_guest": 0.05, "share_within_3.2_A": 0.08}], "segregation_energy_eV": -0.06}}, {"form": "in place of Hf, 3.6 Å from the plane", "such_places_per_nm2": 2.66, "r²SCAN": {"site_without_the_guest": {"neighbours": "7 O at a mean 2.15 Å", "Voronoi_volume_A3": 9.3}, "guest_to_neighbours_A": {"O": [2.05, 2.11, 2.14, 2.18, 2.21, 2.22, 2.22]}, "guest_Voronoi_volume_A3": 9.5, "largest_move_of_the_host_A": 0.02, "guest_Bader_charge_e": 2.69, "levels": [{"eV": 4.3, "filling": 0.0, "share_on_the_guest": 0.0, "share_within_3.2_A": 0.0}, {"eV": 4.37, "filling": 0.0, "share_on_the_guest": 0.01, "share_within_3.2_A": 0.01}, {"eV": 4.39, "filling": 0.0, "share_on_the_guest": 0.01, "share_within_3.2_A": 0.02}, {"eV": 4.43, "filling": 0.0, "share_on_the_guest": 0.0, "share_within_3.2_A": 0.01}], "segregation_energy_eV": -0.02}}, {"form": "in place of Hf, 0.4 Å from the plane", "such_places_per_nm2": 2.66, "r²SCAN": {"site_without_the_guest": {"neighbours": "7 O at a mean 2.16 Å", "Voronoi_volume_A3": 9.3}, "guest_to_neighbours_A": {"O": [1.99, 2.04, 2.09, 2.19, 2.2, 2.29, 2.39]}, "guest_Voronoi_volume_A3": 9.5, "largest_move_of_the_host_A": 0.02, "guest_Bader_charge_e": 2.69, "levels": [{"eV": 4.29, "filling": 0.0, "share_on_the_guest": 0.04, "share_within_3.2_A": 0.06}, {"eV": 4.34, "filling": 0.0, "share_on_the_guest": 0.08, "share_within_3.2_A": 0.14}, {"eV": 4.38, "filling": 0.0, "share_on_the_guest": 0.01, "share_within_3.2_A": 0.02}, {"eV": 4.42, "filling": 0.0, "share_on_the_guest": 0.0, "share_within_3.2_A": 0.01}], "segregation_energy_eV": -0.01}}, {"form": "in place of Hf, 1.4 Å from the plane (the tightest site)", "such_places_per_nm2": 2.66, "r²SCAN": {"site_without_the_guest": {"neighbours": "7 O at a mean 2.15 Å", "Voronoi_volume_A3": 9.1}, "guest_to_neighbours_A": {"O": [2.08, 2.11, 2.12, 2.14, 2.15, 2.17, 2.35]}, "guest_Voronoi_volume_A3": 9.2, "largest_move_of_the_host_A": 0.03, "guest_Bader_charge_e": 2.69, "levels": [{"eV": 4.28, "filling": 0.0, "share_on_the_guest": 0.07, "share_within_3.2_A": 0.13}, {"eV": 4.33, "filling": 0.0, "share_on_the_guest": 0.1, "share_within_3.2_A": 0.18}, {"eV": 4.38, "filling": 0.0, "share_on_the_guest": 0.01, "share_within_3.2_A": 0.02}, {"eV": 4.42, "filling": 0.0, "share_on_the_guest": 0.01, "share_within_3.2_A": 0.02}], "segregation_energy_eV": 0.0}}], "lowest_form": {"segregation_energy_eV": {"r²SCAN": -0.09, "HSE06": -0.06, "DD-PBE0": -0.06, "PBEsol": -0.07}, "agreement": "The methods agree on the sign. In r²SCAN, HSE06, DD-PBE0 and PBEsol the boundary binds the guest. They span 0.03 eV, or 33% of the largest."}, "cohesion": {"method": "The cell is parted at a cut whose work is within 3% of the least that was found for the clean boundary, by 13 Å of vacuum, with a dipole correction, and relaxed. The change in the work of separation is the guest's energy on the faces less that in its lowest form at the boundary (Rice and Wang's measure), so a positive one strengthens it and a negative one embrittles it. This is ideal brittle parting, with no plasticity, and it matters only as far as the guest gathers there. r²SCAN relaxed 8 of the potential's forms on the faces.", "lab_check": "Too few measurements could be compared to pass or fail our changes to cohesion in oxides. r²SCAN had the wrong sign for the only guest with a value, which loose tests find to strengthen Al₂O₃'s boundaries.", "with_the_guest_in_its_lowest_form_on_or_just_under_either_face": {"form": "in place of Hf, 0.8 Å beneath the outermost plane of a face that ends in O, though open to the vacuum", "r²SCAN": {"site_without_the_guest": {"neighbours": "5 O at a mean 2.10 Å"}, "guest_to_neighbours_A": {"O": [1.94, 2.05, 2.07, 2.2, 2.32]}, "largest_move_of_the_host_A": 0.09, "guest_Bader_charge_e": 2.61, "levels": [{"eV": 3.97, "filling": 0.0, "share_on_the_guest": 0.55, "share_within_3.2_A": 0.76}, {"eV": 4.24, "filling": 0.0, "share_on_the_guest": 0.04, "share_within_3.2_A": 0.08}, {"eV": 4.29, "filling": 0.0, "share_on_the_guest": 0.05, "share_within_3.2_A": 0.08}, {"eV": 4.37, "filling": 0.0, "share_on_the_guest": 0.05, "share_within_3.2_A": 0.07}], "segregation_energy_eV": -0.21}, "HSE06": {"levels": [{"eV": 4.91, "filling": 0.0, "share_on_the_guest": 0.52, "share_within_3.2_A": 0.75}, {"eV": 5.21, "filling": 0.0, "share_on_the_guest": 0.08, "share_within_3.2_A": 0.13}, {"eV": 5.31, "filling": 0.0, "share_on_the_guest": 0.03, "share_within_3.2_A": 0.06}, {"eV": 5.36, "filling": 0.0, "share_on_the_guest": 0.06, "share_within_3.2_A": 0.1}]}, "change_in_work_of_separation_eV_per_guest": {"r²SCAN": -0.13, "HSE06": -0.11, "DD-PBE0": -0.11, "PBEsol": -0.12}, "at_this_coverage": {"r²SCAN": {"J_m2": -0.02, "percent_of_the_clean_work": -0.6}}, "agreement": "The methods agree on the sign. In r²SCAN, HSE06, DD-PBE0 and PBEsol it lowers the work of separation of the boundary. They span 0.02 eV, or 15% of the largest."}, "with_the_guest_left_where_that_cut_finds_it": "That cut misses the guest, which stays 4.3 Å under a face."}, "structure": {"about": "The lowest form at the boundary, relaxed in r²SCAN, in Å, from the guest outwards. The boundary is normal to z.", "cell": [[9.356, -7.357, 0.0], [5.985, 7.357, 0.0], [-0.022, 0.17, 32.833]], "atoms": "Zr 0.00 0.00 0.00; O -1.63 1.09 0.54; O -0.98 -1.50 -1.04; O -0.68 1.04 -1.83; O 1.63 -0.01 -1.56; O 1.30 -1.83 0.22; O 1.12 2.04 0.20; O -1.08 -1.51 1.43; O 1.16 0.07 2.09; Hf -0.45 -3.23 0.18; Hf -2.46 1.92 -1.31; Hf 0.43 0.37 -3.41; Hf 2.26 -2.04 -1.70; Hf 2.66 1.92 -1.31; Hf 2.16 -1.93 2.05; Hf 2.37 1.88 1.98; O 3.49 1.09 0.54; O -3.49 -0.01 -1.55; O -1.31 3.55 -0.66; Hf -2.76 1.87 1.98; Hf -2.85 -2.04 -1.70; O -1.61 1.06 3.45; Hf 0.02 -0.01 3.97; O 0.65 -3.58 -1.71; O 1.09 -1.67 -3.50; Hf -2.96 -1.93 2.05; O 0.68 -3.57 1.99; Hf 0.42 4.14 0.18; O -3.82 -1.82 0.22; O -1.06 3.56 2.21; O 2.03 1.86 -3.34; O 1.00 -1.92 3.82; O 1.52 3.78 -1.72; O -2.18 -3.80 -0.66; O -3.96 0.07 2.08; O 1.11 1.97 3.87; O -4.00 2.03 0.20; O 4.13 -1.50 -1.04; O -1.32 -0.23 -4.32; O 4.04 -1.50 1.43; O 1.55 3.79 1.99; O -1.78 -2.80 -3.26; O -1.49 -1.60 4.19; O -1.94 -3.80 2.22; O 2.94 -3.80 -0.67; O -0.26 2.13 -4.39; O 4.44 1.03 -1.82; O -3.09 1.86 -3.34; O 3.51 1.06 3.46; Hf -0.54 -3.43 3.73; Hf -5.11 0.00 0.00; Hf 5.11 0.00 0.00; Hf 0.01 -3.63 -3.77; O 0.24 -5.33 0.20; Hf 0.88 3.73 -3.77; O 3.18 -3.80 2.21; Hf 0.33 3.93 3.73; O 3.34 -2.80 -3.26; O -3.59 3.77 -1.71; O -3.56 3.79 1.99; O -4.02 -1.67 -3.50; O 1.52 0.09 -5.39; Hf 4.66 -3.22 0.18; O -0.91 4.55 -3.26; O 1.55 -0.08 5.53; O 3.80 -0.22 -4.32; O 3.62 -1.60 4.19; Hf -4.69 0.36 -3.41; Hf -2.45 -1.80 -5.01; Hf -2.03 1.57 -5.28; Hf 1.79 -5.44 -1.31; O -4.00 1.97 3.87; Hf -1.98 5.32 -1.70; O -0.83 0.65 5.84; O -4.12 -1.91 3.82; Hf 2.66 -1.80 -5.01; O -0.11 5.86 -1.04; Hf 1.49 -5.49 1.98; O -0.21 5.86 1.43; O -1.24 3.38 4.97; Hf -2.46 1.81 5.32; O -5.79 1.03 -1.82; Hf -2.08 5.43 2.05; Hf 2.66 1.81 5.32; O -0.69 -2.68 -5.57; O -2.95 5.54 0.22; Hf 3.09 1.58 -5.28; Hf 2.17 -2.13 5.64; Hf -5.09 -0.01 3.97; O -3.59 0.09 -5.39; Hf 5.13 -0.01 3.97; Hf 5.54 0.36 -3.41; O 1.15 -5.50 -3.34; O -3.57 -0.08 5.53; O 6.27 0.07 2.08; O 0.24 -5.39 3.87; O 1.58 -3.74 -5.26; Hf -2.94 -2.13 5.64; O -2.11 -3.98 4.97; Hf -4.23 3.73 -3.77; O 0.62 -3.58 5.74; Hf 4.57 -3.42 3.73; O 2.45 3.62 -5.26; O -6.74 1.09 0.54; O 4.85 2.13 -4.38; O 6.73 -0.01 -1.55; O -2.66 3.62 -5.26; O -0.89 0.93 -6.85; O 1.49 3.78 5.74; O 3.00 -3.98 4.97; O -0.62 5.76 4.19; O -5.37 2.13 -4.38; O 4.29 0.64 5.84; O 0.18 4.68 -5.57; O 6.20 -1.67 -3.50; O -3.24 5.44 3.81; Hf 0.41 0.36 7.42; Hf 0.87 0.05 -7.41; O 2.01 -1.84 -7.04; O 4.42 -2.68 -5.57; O -6.72 1.06 3.46; Hf -1.58 5.56 -5.01; O 1.95 1.99 -7.16; O -6.43 -0.23 -4.32; O -1.64 -2.47 7.16; O -3.63 3.78 5.74; O 1.09 -1.66 7.53; O 1.98 1.81 7.34; Hf 1.78 -5.55 5.32; Hf 0.45 -3.32 -7.15; O -3.10 -1.84 -7.04; Hf -2.07 5.22 5.64; O -3.16 1.99 -7.16; O 4.23 0.93 -6.85; Hf 2.22 -5.78 -5.28; O -3.13 1.81 7.34; O -0.26 -1.52 -8.11; Hf 1.32 4.03 -7.15; O 3.47 -2.48 7.16; O -5.94 0.64 5.84; O -0.40 2.19 8.15; Hf -4.24 0.05 -7.41; O 6.63 0.09 -5.39; Hf -0.03 -3.62 7.75; O -1.23 -0.18 8.55; Hf 0.84 3.74 7.75; O 6.66 -0.08 5.53; O -4.03 -1.66 7.53; O -0.77 4.88 7.16; O -0.45 3.48 -8.04; Hf -4.70 0.36 7.42; Hf -1.59 1.88 -8.65; O 1.08 -5.37 -7.16; O -1.32 -3.88 -8.04; Hf -3.80 4.03 -7.15; O -6.00 0.93 -6.85; O -2.23 5.52 -7.04; O 0.20 1.06 -9.16; O 2.44 -0.08 -8.92; Hf 5.52 0.36 7.42; O 1.11 -5.54 7.34; O -2.67 -0.08 -8.92; O 3.89 -0.18 8.55; Hf -2.00 -2.11 -9.02; Hf -2.46 -1.73 8.99; O 1.52 0.19 9.40; Hf 5.99 0.05 -7.41; Hf 2.65 -1.73 8.99; Hf 3.52 1.88 -8.65; O 4.85 -1.52 -8.11; Hf -4.27 3.74 7.75; Hf -2.03 1.64 9.29; O 4.72 2.19 8.15; O 3.79 -3.88 -8.04; Hf 3.11 -2.11 -9.02; O -5.38 -1.52 -8.11; O 1.51 -3.61 -9.08; O 6.20 -1.66 7.53; Hf 3.08 1.64 9.29; O -0.82 -2.83 9.57; O 1.55 -3.69 9.21; O -3.59 0.19 9.40; O -5.51 2.19 8.15; O 2.38 3.75 -9.08; O -2.73 3.75 -9.08; O 2.42 3.67 9.21; O -2.70 3.67 9.21; O -4.92 1.06 -9.16; Hf -1.13 5.24 -9.02; Hf 2.65 -5.48 -8.65; O 0.05 4.53 9.57; O 5.31 1.06 -9.16; O -6.34 -0.18 8.55; Hf -1.59 5.63 8.99; Hf 1.27 0.29 -10.72; O 4.29 -2.83 9.57; O -0.78 1.25 10.84; O -0.90 -2.78 -10.61; O -2.23 1.83 -10.71; Hf 2.21 -5.71 9.29; O 1.91 -1.74 -10.88; O 2.88 1.83 -10.71; O 1.99 -1.77 11.01; Hf -3.84 0.29 -10.72; O -0.60 -0.26 -11.38; Hf 0.86 0.15 11.43; O -3.20 -1.74 -10.88; O 6.64 0.19 9.40; O -0.03 4.57 -10.61; O 1.96 2.11 11.21; O -3.13 -1.77 11.01; Hf 0.43 -3.22 11.12; O 7.56 -0.08 -8.92; Hf 0.87 -3.67 -11.11; O 4.33 1.25 10.84; O 4.21 -2.78 -10.61; O -3.15 2.11 11.21; Hf 1.74 3.69 -11.11; Hf 1.30 4.13 11.12; O -0.38 -1.40 11.86; O 0.60 2.05 -11.76; Hf -3.37 3.69 -11.11; Hf -4.26 0.15 11.43; O 2.01 -5.52 -10.71; O 4.52 -0.26 -11.38; O -5.90 1.25 10.84; O 1.09 -5.25 11.21; O -2.33 5.62 -10.87; Hf -3.82 4.13 11.12; Hf 6.38 0.29 -10.72; O -2.25 5.59 11.01; Hf -1.58 -1.75 -12.42; Hf -1.13 1.47 -12.60; O -5.71 -0.26 -11.38; O -4.51 2.05 -11.76; O -0.33 3.58 12.27; O 2.24 0.07 -12.65; O 4.74 -1.40 11.86; O -1.21 -3.77 12.27; Hf 5.97 0.15 11.43; O -0.27 -5.31 -11.76; Hf -1.58 2.03 12.67; O -2.88 0.07 -12.65; Hf 3.53 -1.75 -12.42; O 2.42 0.08 12.88; O -5.49 -1.40 11.86; O -2.69 0.08 12.88; O -1.82 3.58 -12.62; O 0.04 -2.84 -12.97; O 0.04 0.89 13.25; Hf -2.01 -1.94 12.99; Hf 3.98 1.47 -12.60; Hf 3.54 2.03 12.67; O 2.42 -3.78 -12.62; O 3.91 -3.77 12.27; O -2.69 -3.78 -12.62; Hf 3.10 -1.94 12.99; O 1.53 -3.39 13.08; Hf -0.71 5.61 -12.42; O 0.91 4.52 -12.97; O -0.50 -0.26 -13.85; O 2.40 3.96 13.08; O -2.72 3.96 13.08; Hf 2.67 -5.32 12.67; Hf -1.14 5.42 12.99; Hf -6.25 1.47 -12.60; O -5.08 0.89 13.25; O 5.16 -2.84 -12.97; O 5.15 0.89 13.25; Hf 1.37 0.18 -14.47; O 4.61 -0.26 -13.85; O 7.35 0.07 -12.65; O -2.27 1.82 -14.41; O -0.78 -2.23 14.58; O 0.35 2.04 -14.64; O 2.85 1.82 -14.41; O 2.38 -1.82 -14.50; Hf 1.34 0.55 14.78; O -2.73 -1.82 -14.50; Hf 1.17 -3.62 -14.40; O 7.54 0.08 12.88; Hf -3.74 0.18 -14.47; O -5.62 -0.26 -13.85; O -2.22 2.00 14.67; Hf 2.04 3.74 -14.40; O 1.97 -1.50 14.88; O 2.89 2.00 14.67; Hf -3.07 3.74 -14.40; Hf -3.78 0.55 14.78; O -3.15 -1.50 14.88; O 4.34 -2.23 14.58; O 0.09 5.13 14.58; Hf 0.85 -3.39 15.09; O -4.76 2.04 -14.64; O 1.98 -5.54 -14.41; O -0.52 -5.31 -14.64; O -1.86 5.53 -14.50; O 0.51 2.40 15.44; Hf 1.73 3.96 15.09; O 2.02 -5.36 14.67; Hf 6.48 0.18 -14.47; Hf -3.39 3.96 15.09; O 0.03 -2.81 -15.88; Hf 6.45 0.55 14.78; O -2.28 5.86 14.88; O -0.11 0.01 16.22; O -0.36 -4.96 15.44; Hf -1.04 1.67 -16.15; O -4.61 2.40 15.44; O 2.53 0.16 -16.24; O -2.58 0.16 -16.24; O 0.90 4.55 -15.88; Hf -1.60 -1.74 -16.39; Hf 4.07 1.67 -16.15; O -1.82 3.64 -16.29; Hf 3.51 -1.74 -16.39; O 2.42 -3.72 -16.29; O 5.14 -2.81 -15.88; O -2.69 -3.72 -16.29; O 5.00 0.01 16.22; O -5.22 0.01 16.22; Hf -0.73 5.62 -16.39; Hf -6.15 1.67 -16.15; O 1.66 -7.19 -16.24"}, "run_times": ["relaxations with the learned potential PET-MAD, which propose the guest's sites, 3 runs (240 to 324 atoms): 282 to 1,495 s each on 16 vCPUs (AMD EPYC).", "r²SCAN relaxation, 6 runs (240 to 324 atoms): 183 to 782 s each on 16 vCPUs (AMD EPYC, Intel Xeon).", "r²SCAN single point, with a search for lower electronic states, in the DFT code (240 atoms): 31 s on one H200.", "r²SCAN single point, with a search for lower electronic states, in the DFT code (240 atoms): 1,499 s on 16 vCPUs (Intel Xeon).", "r²SCAN band edges of the perfect crystal (12 atoms): 5 s on 16 vCPUs (AMD EPYC).", "HSE06 stresses of the perfect crystal, for its lattice, in the DFT code (12 atoms): 42 s on 16 vCPUs (AMD EPYC).", "HSE06 single point, with a search for lower electronic states, in the DFT code, 6 runs (240 to 324 atoms): 86 to 239 s each on one H100.", "HSE06 single point, with a search for lower electronic states, in the DFT code (240 atoms): 90 s on one H200.", "HSE06 band edges of the perfect crystal (12 atoms): 14 s on 16 vCPUs (AMD EPYC).", "r²SCAN electronic permittivity of the perfect crystal (12 atoms): 29 s on 16 vCPUs (AMD EPYC).", "DD-PBE0 stresses of the perfect crystal, for its lattice, in the DFT code (12 atoms): 34 s on 16 vCPUs (AMD EPYC).", "DD-PBE0 single point, with a search for lower electronic states, in the DFT code, 6 runs (240 to 324 atoms): 98 to 318 s each on one H100.", "DD-PBE0 single point, with a search for lower electronic states, in the DFT code (240 atoms): 104 s on one H200.", "DD-PBE0 band edges of the perfect crystal (12 atoms): 16 s on 16 vCPUs (AMD EPYC).", "PBEsol stresses of the perfect crystal, for its lattice, in the DFT code (12 atoms): 10 s on 16 vCPUs (AMD EPYC).", "PBEsol single point, with a search for lower electronic states, in the DFT code, 5 runs (240 to 324 atoms): 16 to 43 s each on one H100.", "PBEsol single point, with a search for lower electronic states, in the DFT code (240 atoms): 18 s on one H200.", "PBEsol band edges of the perfect crystal (12 atoms): 4 s on 16 vCPUs (AMD EPYC).", "r²SCAN relaxation, 26 runs (324 atoms): 15 to 39 s each on one H100.", "r²SCAN single point, with a search for lower electronic states, in the DFT code (324 atoms): 1,650 s on 32 vCPUs (AMD EPYC 9755).", "r²SCAN single point, with a search for lower electronic states, in the DFT code, 11 runs (324 atoms): 45 to 65 s each on one H100.", "PBEsol single point, with a search for lower electronic states, in the DFT code (324 atoms): 905 s on 32 vCPUs (AMD EPYC)."]}